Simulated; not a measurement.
{"formula": "Y3ScC2Te2", "space_group": "P3m1", "property": "optical response and colour of a metal", "method": {"name": "r²SCAN", "program": "dft", "known_error": "In our tests on 21 metals, its reflectance near 633 nm missed the measured one by 4 percentage points in the median, but by 19 to 28 in copper, TiN and AuAl₂, and in an earlier test by 38 in VN."}, "notes": ["The spectrum is that of independent particles, without local fields or spin–orbit coupling. The free electrons' damping isn't calculated, but taken as 0.1 eV. The transitions between bands are smeared by 0.1 eV, and their lifetimes, which would smooth peaks and dips, are left out.", "A reflectance is a flat surface's at normal incidence, and the colour is that of its mirror reflection in daylight. They and ε are means over polarisations. The film is free-standing and has that mean ε, and the sunlight is AM1.5G. The sphere is far smaller than the wavelength, and a value for a range is a mean over photon energy. The dip is the lowest clear local minimum from 390 to 750 nm, and its place is only rough.", "The lowest plasmon is taken as the first energy at which ε₁ rises through zero with an ε₂ under 2, or under 5 if that zero is sharp. The strongest peak of energy loss can lie far higher. Over 8 eV ε₁ often grazes zero, so the plasmon can be many eV wide, and another zero could have counted. Its energy hasn't been tested against measurement."], "values": {"unscreened_plasma_energy_of_free_electrons_eV": 1.72, "least_unscreened_plasma_energy_over_polarisations_eV": 1.1, "polarisation_of_plasmon_and_onset": "across c", "lowest_plasmon_eV": 16.13, "interband_onset_eV": null, "reflectance_percent": {"450 nm": 27, "550 nm": 40, "633 nm": 38, "650 nm": 37}, "permittivity_at_633_nm": {"ε1": 11, "ε2": 9.4}, "dip_in_reflectance": {"wavelength_nm": 440, "reflectance_percent": 27}, "interband_ε2": {"0.5 eV": 1.9, "0.75 eV": 1.2, "1 eV": 5.9, "1.25 eV": 6.6, "1.5 eV": 9.3, "2 eV": 9.9, "3 eV": 6.1, "5 eV": 9.3}, "colour_CIELAB": {"L*": 68, "a*": -5, "b*": 13, "C*": 14}, "sunlight_absorbed_by_an_opaque_piece_percent": 64, "daylight_through_a_10_nm_film_percent": 36, "width_of_hyperbolic_range_eV": 0.0, "absorption_of_a_small_sphere_in_water_um2_per_um3": {"400 to 700 nm": 13, "700 to 1350 nm": 3.6}, "mean_interband_ε2_from_800_to_2500_nm": 4.9}, "structure": {"cell": {"a": 3.793, "c": 13.735}, "sites": [["Y", "1a", 0, 0, 0], ["Y", "1a", 0, 0, 0.3212], ["Y", "1b", "1/3", "2/3", 0.5131], ["Sc", "1b", "1/3", "2/3", 0.8198], ["C", "1c", "2/3", "1/3", 0.4175], ["C", "1c", "2/3", "1/3", 0.906], ["Te", "1a", 0, 0, 0.6749], ["Te", "1b", "1/3", "2/3", 0.1608]], "relaxed_in": "r²SCAN", "starting_structure": "a calculated one from the Open Quantum Materials Database"}, "ground_state": {"method": "r²SCAN", "program": "dft", "energy_above_hull_meV_per_atom": 38, "magnetic_order": "none"}, "notes_on_the_results": {"notes": ["The free electrons' plasma energy is 1.72 eV (2.0 across c and 1.1 along c). The plasmon is given for light polarised across c, where the crystal conducts best. That polarisation's ε₁ first rises through zero at 0.54 eV, but with an ε₂ of 4.1 that is too damped to count as a plasmon. With such a loss a zero counts only if its width is under a fifth of its energy, and this one's width is 0.12 eV, which depends on the assumed damping. The lowest zero that is sharp, or has little loss, is the plasmon at 16.13 eV.", "Up to 8 eV, the mean ε₂ of the transitions between bands has local peaks of 13 at 2.2 eV and 11 at 4.4 eV. For light polarised across c, the ε₂ of the transitions between bands is already over 1 at 0.3 eV, the lowest energy that is looked at, so no onset is given. A clear window, in which it stays under 1 just above the plasmon, is looked for only where the plasmon lies under 5 eV.", "At 633 nm, depending on the polarisation, it reflects 35% across c and 43% along c, a contrast of 8 points.", "Between 0.5 and 5 eV, a small sphere of it in water absorbs with its most prominent peak at 2.56 eV, where its cross-section for each volume is 19 μm² per μm³ and ε is 3.0 + 6.4i for the polarisation that absorbs most. By 5 eV that cross-section has risen further, to 41. The sphere's plasmon needs ε₁ near −3.5 and a small ε₂.", "From 6.63 eV to 7.14 eV, ε₁ is negative for one polarisation and positive for another, and that is the widest of several such stretches. But to count as hyperbolic it has to be larger in size than ε₂ in both, and no such range is 0.05 eV wide. Within that stretch it comes nearest at 6.85 eV, where ε is 1.0 + 7.2i across c and −1.2 + 8.2i along c."]}, "run_times": {"this_property": ["r²SCAN single point with independent-particle optics (8 atoms, 450 k-points, 112 bands, k·p interpolation between the k-points): 69 s on 4 vCPUs (AMD EPYC)."]}}